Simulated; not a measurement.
{"step": "Ta(NH3)F* → Ta(NH2)(HF)*", "face": "ε-TaN(10-11)", "about": "Part of a network of reactions for the thermal atomic layer deposition of TaN on itself. The slab was cut from the crystal at rev-vdW-DF2's lattice (a = 5.210, c = 2.913 Å), and is 9.2 Å thick, with its lowest 58% of atoms held and N outermost. In rev-vdW-DF2 it had the lowest surface energy of 12 endings with the film's own formula, of 4 low-index faces that aren't polar, each in its smallest cell. In rev-vdW-DF2's tests of this slab with Cl, CO and an adatom, a finer k-mesh than the energies' moved an energy of adsorption by up to 0.02 eV (0.7%), a wider cell (where the site was the same) by 0.006 eV (0.3%), and more held layers by 0.03 eV (1.1%), where the percentages are of those energies' mean size. Vibrations are taken on a rigid slab, so by the reduced mass the stretch of a bond to one of its N, other than H's, can be a quarter or more too low. The film is taken to be this form of the crystal, though it may grow in another, or be amorphous.", "method": "Plane-wave PAW DFT in our DFT code. rev-vdW-DF2 made the structures and vibrations, from starts that learned potentials proposed, and r²SCAN+rVV10, optB88-vdW and RPBE are single points on those structures. optB88-vdW is close kin to rev-vdW-DF2, so their agreement shows little, and RPBE has no dispersion, so it binds large fragments too weakly. A star marks what is adsorbed. Each fragment is alone in its cell on a clean face, where a film that grows is crowded and rough. Energies are electronic, with no zero-point energy unless they say so. The slab is Ta48N48, with its lowest 56 atoms held, in a cell of 1.12 nm² by 25 Å, with a dipole correction. Its k-mesh is 2×2 shifted for structures and 3×3 shifted for energies, which are extrapolated from a Gaussian smearing of 0.2 eV. Each energy had a search for lower electronic states. rev-vdW-DF2's also tested for a magnet, and the other methods have spin only where it found one. Wavenumbers are with the slab held still, so by the reduced mass the stretch of a bond to one of its atoms is too low, by up to about half where that atom is much the lighter. Reactants and products are each at their lowest found, and apart, from runs that aren't among those timed here. Atoms count as bonded within 1.22 times the sum of their covalent radii plus 0.1 Å, and hollows of different stacking aren't told apart.", "search": "The learned potential PET-MAD began 36 scans and 80 guesses with the bonds half made, and refined the lowest, which it also tried at 24 other places. Another learned potential climbed from 32 copies of the lowest tops. DFT tried 3 of the lowest paths, and a lower one may exist. Moves between sites and conformers are taken to be faster than the step. One calculator jumped between all these structures, which is the likely cause of any warning on its trajectory's energy.", "known_errors": ["Against 15 barriers of small molecules on Ru, Rh, Ir and NiAl, derived from measurements (three are those of functionals that match molecular beams, one of them RPBE), the mean absolute error was 0.41 eV (46% of the mean size) in rev-vdW-DF2, 0.50 (55%) in r²SCAN+rVV10, 0.35 (39%) in optB88-vdW and 0.16 (18%) in RPBE. On average rev-vdW-DF2 put the 7 from the gas 0.56 eV (77%) too low, the 5 splittings on the surface 0.29 eV (31%) too low and the 3 recombinations 0.28 eV (22%) too high. In rev-vdW-DF2, 29 differences between them of over 0.2 eV (0.87 on average) were 58% off, and 86% had the right sign. So rev-vdW-DF2 missed our pass mark (0.2 eV and 25%, with differences under 50% off and 85% right in sign). RPBE met it. Trends between faces are barely tested. No measured case had a halogen, a precursor or a large ligand, or was on Mo or a silicide.", "In all 26 whole reactions that were checked against tabulated enthalpies (of metal halides, carbonyls and RuO₄), all four methods put the way from the gaseous precursor to the film too far uphill, by a mean 1.6 to 1.9 eV a molecule (47% to 57% of the mean size). Their spread doesn't show this error, and how it's shared among the steps is unknown.", "A random 162 steps were searched again on PET-MAD alone, about three times as hard and from another seed. In rev-vdW-DF2 its top was over 0.1 eV lower (about 14% of a typical barrier) in 24, and that much higher in 11. Only 10 of the lower ones were converged saddles that lead to the products, and those were at most 0.5 eV lower.", "As a test of the program alone, VASP made r²SCAN+rVV10 single points on the same structures for 1099 steps of smaller fragments without spin. Its barriers differed from our DFT code's by a mean 0.004 eV (0.6% of their mean size), and by at most 0.03."], "outcome": "The top is a saddle that was converged on DFT's forces, with a negative curvature along its mode. DFT relaxations from its two sides gave the structures before and after it. Those could stop at 0.05 eV/Å, so either may be a shelf and no true minimum.", "top_above_the_reactants_eV": {"rev-vdW-DF2": 2.08, "r²SCAN+rVV10": 2.16, "optB88-vdW": 2.1, "RPBE": 2.0, "range": "0.16 eV, 8% of their mean size (0.08 eV without RPBE)"}, "reaction_energy_eV": {"rev-vdW-DF2": 1.5, "r²SCAN+rVV10": 1.57, "optB88-vdW": 1.57, "RPBE": 1.65, "range": "0.15 eV, 10% of their mean size (0.07 eV without RPBE)", "signs": "agree"}, "rates": {"about": "By transition-state theory, at kT/h over the highest in free energy of the top and the two sides, with no tunnelling, diffusion or count of equivalent paths. Where two fragments meet, a constant is per site, and is to be multiplied by both coverages. The adsorbate's atoms vibrate harmonically on a rigid slab, with imaginary modes and those under 50 cm⁻¹ raised to that, which understates the entropy of what is loosely bound.", "°C": [200, 300, 400], "forward": {"rev-vdW-DF2_zero_point_change_to_the_top_eV": -0.14, "rev-vdW-DF2_prefactor_over_the_top_at_300_°C_per_s": "3.8e+13", "log10_rate_constant_per_s": {"rev-vdW-DF2": [-7.2, -3.5, -0.8], "r²SCAN+rVV10": [-8.1, -4.2, -1.5], "optB88-vdW": [-7.4, -3.7, -1.0], "RPBE": [-6.4, -2.8, -0.3], "range": [1.7, 1.4, 1.2], "range_without_RPBE": [0.9, 0.7, 0.7]}}, "backward": {"rev-vdW-DF2_zero_point_change_to_the_top_eV": -0.03, "rev-vdW-DF2_prefactor_over_the_top_at_300_°C_per_s": "1.2e+14", "log10_rate_constant_per_s": {"rev-vdW-DF2": [8.1, 9.3, 10.1], "r²SCAN+rVV10": [8.0, 9.2, 10.0], "optB88-vdW": [8.6, 9.7, 10.4], "RPBE": [10.5, 11.3, 11.8], "range": [2.5, 2.1, 1.8], "range_without_RPBE": [0.6, 0.5, 0.4]}}}, "in_rev-vdW-DF2": {"apart": {"Ta(NH3)F*": "Ta to 2 N and 4 Ta", "Ta(NH2)(HF)*": "Ta to 2 N and 4 Ta; N to 1 Ta"}, "along_the_path": {"before": {"eV_against_the_top_on_the_structures_mesh": -2.04, "parting_N3–H6_Å": 1.03, "forming_F2–H6_Å": 2.55, "bonded": "Ta to 2 N and 4 Ta"}, "top": {"eV_against_the_top_on_the_structures_mesh": 0.0, "parting_N3–H6_Å": 2.6, "forming_F2–H6_Å": 0.95, "bonded": "Ta to 2 N and 4 Ta"}, "after": {"eV_against_the_top_on_the_structures_mesh": -0.39, "parting_N3–H6_Å": 3.85, "forming_F2–H6_Å": 1.03, "bonded": "Ta to 2 N and 4 Ta"}}, "at_the_top": {"bonds_to_the_slab_Å": {"Ta1–N(s)": [1.99, 2.15], "Ta1–Ta(s)": [2.86, 2.92, 3.06, 3.53]}, "own_bonds_Å": {"Ta1–F2": 2.41, "Ta1–N3": 2.01, "N3–H4": 1.02, "N3–H5": 1.02, "F2–H6": 0.95}, "bader_charge_e": 0.81, "bader_charges_e": {"Ta1": 1.43, "F2": -0.76, "N3": -1.26, "H4": 0.36, "H5": 0.35, "H6": 0.7}, "work_function_eV": {"clean": 4.28, "with_it": 3.52}, "d_band_centre_of_the_bonded_atoms_when_clean_eV": 0.95, "largest_move_of_a_slab_atom_Å": 0.18, "wavenumbers_cm-1": "341i 55 68 87 100 145 162 190 200 296 439 524 532 600 1478 3389 3479 3591", "structure_Å": "Ta1 0.00 0.00 1.07; F2 0.36 2.08 2.23; N3 0.38 -0.76 2.89; H4 1.30 -1.05 3.22; H5 -0.33 -1.13 3.53; H6 1.05 1.75 2.79; Ta(s) -1.73 0.34 -1.26; Ta(s) 0.27 -2.35 -0.88; Ta(s) 0.22 2.92 -0.90; N(s) 0.32 0.87 -0.87; Ta(s) 2.40 0.21 -0.47; N(s) -1.24 -1.26 0.16"}}, "run_times": ["a search for a fragment's poses with the learned potential PET-MAD (102 atoms): 543 s on 16 vCPUs (AMD EPYC).", "a search for a step's saddles with the learned potential PET-MAD (102 atoms): 3,741 s on 16 vCPUs (Intel Xeon).", "rev-vdW-DF2 search for a saddle and its ends in our DFT code, with the learned potential PET-MAD choosing the steps, 2 runs (102 atoms): 1,033 to 2,675 s each on 16 vCPUs (Intel Xeon).", "rev-vdW-DF2 relaxation of a slab in our DFT code (96 atoms): 72 s on 16 vCPUs (AMD EPYC).", "rev-vdW-DF2 single point on a slab in our DFT code, with a search for lower electronic states, 3 runs (96 to 102 atoms): 51 to 1,133 s each on 16 vCPUs (AMD EPYC, Intel Xeon).", "r²SCAN+rVV10 single point on a slab in our DFT code, with a search for lower electronic states, 2 runs (96 to 102 atoms): 463 to 514 s each on 16 vCPUs (AMD EPYC, Intel Xeon).", "optB88-vdW single point on a slab in our DFT code, with a search for lower electronic states, 2 runs (96 to 102 atoms): 78 to 101 s each on 16 vCPUs (AMD EPYC).", "RPBE single point on a slab in our DFT code, with a search for lower electronic states, 2 runs (96 to 102 atoms): 93 to 153 s each on 16 vCPUs (AMD EPYC, Intel Xeon).", "searches for saddles and their ends with a learned potential, and not DFT (102 atoms): 44 s on one shared H100.", "rev-vdW-DF2 force constants of an adsorbate by finite differences in our DFT code (102 atoms): 1,016 s on 16 vCPUs (AMD EPYC)."]}